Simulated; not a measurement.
{"material": "amorphous Hf₅₄Zr₄₆ oxide", "family": "amorphous high-κ oxides", "design": {"base": "Hf", "second": "Zr", "second_percent": 46, "third": null, "third_percent": 0, "fourth": null, "fourth_percent": 0, "nitrogen": 0}, "nominal_atomic_percent": {"Hf": 18.0, "O": 66.67, "Zr": 15.33}, "method": "The learned potential PET-MAD-S 1.6 cooled 6 melts of about 100 atoms (starting temperature 4100 to 4500 K) at 91 to 98 K/ps, with its pressure corrected to DFT's, to 45% of their starting temperature, and then to 300 K in a few ps. r²SCAN+rVV10 then relaxed each glass's atoms and volume at 0 K. Springs kept the hot anions from pairing. So fast a quench leaves more disorder than a real glass has, and the composition may really crystallise or unmix. VASP then calculated the cells in r²SCAN+rVV10 at one k-point, without spin. A cell counts as relaxed if no force is over 0.15 eV/Å. A learned potential proposes how the ions follow a strain or a field, and directions in which it slides are pinned. That can leave one cell's modulus a fifth too high. The moduli are Voigt's averages, an upper bound. Neighbours are counted within 1.32 times the cation's usual distance to its three nearest anions, and their means are over the cations. The mean bond length averages each kind of bond's median. The formation energy is from the elements' crystals and molecules, whose runs had their own cutoff and k-meshes, with no correction. The electrons' responses are plain r²SCAN's. The spectrum is of independent electrons on a finer mesh, with the empty bands raised by HSE06's shift. Tauc's line is fitted where α is 30,000 to 200,000 per cm, and no gap is given where it ends well below the cells' lowest transitions. The index is at 633 nm, from ε∞ in a finite field, with that spectrum's dispersion.", "check_against_measurements": {"summary": "Against measurements on dense films and bulk glasses of oxides and oxynitrides, this method's mean error, and its root-mean-square error in a change, were: density 1% low and 5% (45 cases); Young's modulus 18% low and 21% (29 cases); index 1% high and 3% (34 cases); dielectric constant κ 3% low and 37% (76 cases); Tauc gap 13% low and 23% (31 cases, and 1 with no value). Over amorphous materials of all sorts, they were 1% high and 2% for 50 bond lengths, and 1% high and 13% for 53 coordination numbers. No formation energy or thermal conductivity was compared.", "properties": {"density": {"bar": "met", "least_change_taken_as_resolved": "12%"}, "Young's modulus": {"bar": "missed, with an error in a change of 21% (23% among films), against a bar of 11% and 64% for predicting no change", "least_change_taken_as_resolved": "26%"}, "refractive index": {"bar": "missed, with an error in a change of 4.1% among films, against a bar of 3.5% and 19% for predicting no change", "least_change_taken_as_resolved": "7%"}, "dielectric constant κ": {"bar": "missed, with an error in a change of 37% (45% among films), against a bar of 15% and 90% for predicting no change", "least_change_taken_as_resolved": "57%"}, "Tauc gap": {"bar": "missed, with an error in a change of 23%, against a bar of 9% and 39% for predicting no change", "least_change_taken_as_resolved": "26%"}, "mean bond length": {"bar": "missed, with an error in a change of 2.7% among films, against a bar of 2% and 22% for predicting no change", "least_change_taken_as_resolved": "4%"}, "mean coordination number": {"bar": "missed, with an error in a change of 13% (15% among films), against a bar of 10% and 69% for predicting no change", "least_change_taken_as_resolved": "17%"}}}, "known_limit": "In the comparison with measurements, five of nine films with much La or Zr had a calculated κ of 1.6 to 1.8 times the measured one, though two of LaLuO₃ had a third too little. So a rise in κ that comes from adding either may not be real.", "density_g_per_cm3": {"mean": 7.568, "standard_error": 0.065, "cells": 6}, "youngs_modulus_gpa": {"mean": 146.714, "standard_error": 4.856, "cells": 6}, "refractive_index": {"mean": 2.127, "standard_error": 0.014, "cells": 4}, "static_dielectric_constant": {"mean": 20.284, "standard_error": 0.844, "cells": 4}, "tauc_gap_ev": {"mean": 5.234, "standard_error": 0.049, "cells": 4}, "mean_coordination": {"mean": 6.45, "standard_error": 0.042, "cells": 6}, "mean_bond_length_angstrom": {"mean": 2.113, "standard_error": 0.004, "cells": 6}, "formation_energy_ev_per_atom": {"mean": -3.698, "standard_error": 0.005, "cells": 6}, "reuss_lower_bound_on_youngs_modulus_gpa": 137.799, "neighbours": {"Hf": {"O": {"number": 6.398, "median_distance_angstrom": 2.096}}, "O": {"Hf": {"number": 1.728, "median_distance_angstrom": 2.096}, "Zr": {"number": 1.498, "median_distance_angstrom": 2.132}}, "Zr": {"O": {"number": 6.511, "median_distance_angstrom": 2.132}}}, "spectrum": {"note": "Near and below the gap it includes the defect states that so fast a quench leaves.", "photon_energy_ev": [4.2, 4.7, 5.2, 5.7, 6.2, 6.7, 7.2, 7.7, 8.2], "epsilon_2": [0.0, 0.0, 0.026, 0.35, 1.298, 2.854, 4.428, 5.31, 5.667]}, "notes_on_the_results": {"remarks": ["HSE06's highest filled and lowest empty levels at Γ, which may be a defect's, lie 5.05, 5.36, 4.94, 4.97 eV apart in the cells. It puts the six levels on each side of the gap 1.12 eV further apart, on average, than r²SCAN does.", "Tauc's line is fitted to the cells' mean r²SCAN spectrum of independent electrons, raised by that much, where α is 30,000 to 200,000 cm⁻¹. α first reaches 10,000 cm⁻¹ at 5.45 eV and 100,000 cm⁻¹ at 6.05 eV.", "The cells' own indices are 2.135, 2.139, 2.147, 2.087, and those cells' mean density is 7.565 g/cm³."]}, "run_times": ["melt and quench on the learned potential PET-MAD-S 1.6, 6 runs (99 to 102 atoms): 3,356 to 9,513 s each on 4 vCPUs (AMD EPYC, Intel Xeon).", "r²SCAN+rVV10 relaxation in VASP, 6 runs (99 to 102 atoms): 248 to 521 s each on 16 vCPUs (AMD EPYC, Intel Xeon).", "r²SCAN response to a field in VASP, 4 runs (99 to 102 atoms): 916 to 1,454 s each on 16 vCPUs (Intel Xeon).", "r²SCAN+rVV10 force constants in VASP, 4 runs (99 to 102 atoms): 518 to 755 s each on 16 vCPUs (AMD EPYC, Intel Xeon).", "r²SCAN+rVV10 elastic constants in VASP, 6 runs (99 to 102 atoms): 840 to 8,031 s each on 16 vCPUs (AMD EPYC, Intel Xeon).", "HSE06 levels in VASP, 4 runs (99 to 102 atoms): 173 to 341 s each on 16 vCPUs (AMD EPYC, Intel Xeon).", "r²SCAN optical spectrum in VASP, 4 runs (99 to 102 atoms): 589 to 1,135 s each on 16 vCPUs (AMD EPYC, Intel Xeon)."]}